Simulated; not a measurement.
{"formula": "MgZrCu", "space_group": "P-62m", "property": "magnetic ordering temperature, exchange couplings and magnons", "method": {"name": "r²SCAN linear response, with a classical Monte Carlo", "program": "The DFT code and UppASD 6.0.2"}, "notes": ["The spins are turned slightly, with all the electrons free to relax, and the energy is mapped on E = −Σ J e·e over pairs of unit vectors, so a positive J favours parallel spins.", "The Curie–Weiss temperature is much rougher than an ordering temperature, and can have the wrong sign where couplings compete.", "A coupling's neighbours are the number of such pairs that an atom of its first site has, on average.", "An element's sites are numbered as they come in the structure.", "The remaining notes are on the crystal's structure and ground state.", "r²SCAN can give a metal moments that are too large, or that the real one lacks, and can choose the wrong order."], "caution": "Some of these results are doubtful; see the notes after them.", "structure": {"cell": {"a": 7.342, "c": 3.497}, "sites": [["Mg", "3f", 0.2547, 0, 0], ["Zr", "3g", 0.5927, 0, 0.5], ["Cu", "1b", 0, 0, 0.5], ["Cu", "2c", "1/3", "2/3", 0]], "relaxed_in": "r²SCAN", "starting_structure": "a calculated one from the Alexandria database"}, "values": {"curie_temperature_K": 73, "mean_field_temperature_K": 89, "curie_weiss_temperature_K": 89, "model_keeps_the_order": true, "magnon_bandwidth_meV": 145, "mean_spins_with_what_they_induce_μB": {"Zr": 0.55}, "chief_couplings": [{"pair": "Zr–Zr", "distance_Å": 3.5, "neighbours": 2, "J_meV": 5.2}, {"pair": "Zr–Zr", "distance_Å": 3.86, "neighbours": 4, "J_meV": 0.58}, {"pair": "Zr–Zr", "distance_Å": 5.18, "neighbours": 2, "J_meV": -0.63}, {"pair": "Zr–Zr", "distance_Å": 5.21, "neighbours": 8, "J_meV": 0.54}, {"pair": "Zr–Zr", "distance_Å": 6.25, "neighbours": 4, "J_meV": 0.41}, {"pair": "Zr–Zr", "distance_Å": 7.34, "neighbours": 2, "J_meV": -0.92}, {"pair": "Zr–Zr", "distance_Å": 7.34, "neighbours": 4, "J_meV": -0.3}]}, "ground_state": {"method": "r²SCAN", "program": "dft", "energy_above_hull_meV_per_atom": 78, "magnetic_order": "ferromagnetic"}, "notes_on_the_results": {"notes": ["No d or f shell in it has a moment of over 0.25 μB, so the model takes the atoms with the largest moments for its spins. Such moments needn't act as rigid spins, so its temperatures may be far off.", "In this calculation it is a metal. The moment on Cu2 (0.14 μB) counts as induced, and not as a spin. Induced moments are by Hirshfeld's partitioning.", "All of one atom's couplings add up to: Zr +22.9 meV. The model fades them out between 12 and 24 Å, and each sum is of the faded ones, though the chief couplings are given whole. Couplings that aren't listed change these sums markedly.", "In the model this order is stable against every small turn, so no spiral, canting or other order lies lower.", "Moments this small change their size as they turn, which the model leaves out, so the temperatures may be wrong by a factor of two or more.", "The magnons are from linear spin-wave theory without anisotropy, and the stiffness D of ħω = Dq² is 520 meV Å², the geometric mean of three principal values that run from 340 to 1200. That is an exchange stiffness A of 2.1 pJ/m. But the long waves depend too much on distant couplings for that to be given as a value. The higher magnons would be broadened by the electrons' spin flips. The model holds these small moments at a fixed size, so its magnons may be far off.", "The response is on a k-mesh of 686 points, with a smearing of 0.1 eV.", "A metal's distant couplings converge slowly. In our test on 142 metals of up to 16 atoms, by the force theorem, a k-mesh 1.5 times as fine, with the couplings faded out by 36 Å, changed the mean-field temperature by a median 1%. It changed those stiffnesses and magnon speeds that we would give as values by a median 3%, and one in ten by over 14%, and it reversed the order's stability against small turns in 9 of the metals."]}, "run_times": {"this_property": ["r²SCAN single point (9 atoms, 128 k-points, spin-polarised, light settings): 19 s on 4 vCPUs (Intel Xeon).", "r²SCAN single point with exchange couplings (9 atoms, 686 k-points, spin-polarised): 17 min on 16 vCPUs (Intel Xeon).", "UppASD, classical Heisenberg Monte Carlo temperature scan with the model's ground state and spin waves (3 spins and 1,614 couplings per cell, supercells of some thousands of spins): 8.3 min on 2 vCPUs (AMD EPYC).", "Together these used 4.7 vCPU-hours."]}}